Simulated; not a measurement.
{"step": "a step that breaks H217–H218 and forms B112–H217 and N140–H218, which the search gave in place of B–N + H₂ → B–H + H–N", "site": "one of the stack's own B–N bonds", "place": "1.9 Å into the h-BN from interface 1, monolayer WSe₂ under h-BN", "stack": "h-BN on monolayer WSe₂", "model": "The clean cell has 216 atoms and is 13.2 × 11.4 Å in the plane. It repeats 6 Å of monolayer WSe₂ and 10 Å of h-BN, with no vacuum. The periodic stack alternates unstrained monolayer WSe₂ with three layers of h-BN, which are turned to fit its cell and compressed by about 0.4%. No bond crosses the van der Waals gaps. Its atoms and its period were relaxed in r²SCAN+rVV10, from one relative shift of the layers.", "method": "Plane-wave PAW DFT in our DFT code, with waves that fade out about a cutoff of 510 eV and end at 561, the one k-point (¼, ¼, ¼) and 0.01 eV of Gaussian smearing. A model of springs sketched routes for this step, with its possible partners and the sides from which they meet. PET-MAD and another learned potential followed those, and proposed 2 routes. The meta-GGA r²SCAN took a single point at each one's top, and relaxed the ends of each, with all atoms free in a fixed lattice. It ran a climbing-image nudged elastic band of five inner images on 1 of them. The screened hybrid HSE06 then relaxed that route's ends and band again. The values in the double range-separated hybrid HISS are single points on HSE06's structures. The values in the GGA RPBE are single points on r²SCAN's structures. In this stack r²SCAN has rVV10 and HSE06 has D3(BJ), and the others have no dispersion. The periodic images of each stage's fitted dipole are removed by this study's own model of layered dielectrics. In the model that corrects for periodic images, the sheet has its bulk crystal's permittivities over one layer's spacing, and a further 0.6 Å of vacuum, with smoothed edges, parts it from the insulator on each side. That width was fitted to the far atoms' potentials in 58 charged states of such stacks with glasses, and in five with h-BN. Every functional's start, top and end were solved with a search for lower electronic states. This is one step at one site of one model, and another mechanism can be lower. The energies have no vibrations, tunnelling or temperature.", "known_errors": "Against 10 measured activation energies of H₂'s reaction with dangling bonds and of the H's loss, with zero-point terms, HSE06 was 0.35 eV off on average (16% of their size). That missed our marks, but beat predicting no change between like cases. The others' mean misses were: HISS 0.36 eV (17%), r²SCAN 0.39 eV (18%). At the Si and Ge of a channel, its barriers counted from H₂ in the gas were on average 0.33 eV too low (21%), and its energies to free an H atom 0.48 eV too high (18%). Some of the measured barriers count from H₂ dissolved in the oxide, which could move that first error by 0.1 eV (6%) either way. Those are all in Si, SiGe, SiC or SiO₂, and no other material's, passivant's or step's energy was checked. In 162 cases drawn at random, a wider search from another seed found a top over 0.1 eV lower in r²SCAN for 11, by up to 1.05 eV (65% of its barrier). In 124 cases, VASP's r²SCAN barrier on the same structures differed by 0.01 eV on average (0.9%).", "notes": ["The path was begun for the named step, so a more direct one between these ends can be much lower.", "In HSE06 and r²SCAN the step between the relaxed ends differs from its name, as B112–N140 is bonded at both ends.", "In HSE06 and r²SCAN an atom over 5 Å away moves by over 0.4 Å between the ends, so the energies may include a change in the stack itself."], "conventions": "The reaction energy is the end's less the start's. Each is this route's own local minimum, with the reactants or the products side by side, and their lowest form can lie well under it. Atoms keep their numbers in the clean stack, but for added ones and the site's own H, which follow those, and z runs across the layers. Each near atom is given in one periodic image, so a bond may cross the cell's edge. An IAO charge is an atom's charge in our DFT code's intrinsic atomic orbitals.", "bonds_in_HSE06": {"broken": ["H217–H218"], "formed": ["B112–H217", "N140–H218"]}, "barrier_eV": {"HSE06": 1.81, "HISS": 1.86, "r²SCAN": 1.83, "RPBE": 1.78}, "reverse_barrier_eV": {"HSE06": 0.51, "HISS": 0.56, "r²SCAN": 0.49, "RPBE": 0.51}, "reaction_energy_eV": {"HSE06": 1.3, "HISS": 1.3, "r²SCAN": 1.34, "RPBE": 1.27}, "eV over the neutral site alone and H₂ in the gas": {"start": {"HSE06": 1.15, "HISS": 1.42, "r²SCAN": 1.28, "RPBE": 1.64}, "top": {"HSE06": 2.97, "HISS": 3.29, "r²SCAN": 3.12, "RPBE": 3.42}, "end": {"HSE06": 2.46, "HISS": 2.73, "r²SCAN": 2.63, "RPBE": 2.91}}, "agreement_of_the_functionals": {"spread_of_the_barrier": "0.08 eV, or 4% of HSE06's barrier", "all_give_the_reaction_energy_one_sign": true}, "paths": {"HSE06": {"distance_along_it_angstrom": [0.0, 2.04, 5.28, 8.71, 12.91, 15.79, 18.06], "uncorrected_energy_eV": [0.0, 0.05, 0.01, 0.01, 0.0, 1.82, 1.31], "lengths_angstrom": {"B112–N140": [1.44, 1.44, 1.45, 1.45, 1.45, 1.59, 1.61], "B112–H217": [2.67, 2.47, 2.27, 2.37, 2.58, 1.3, 1.2], "N140–H218": [3.13, 2.86, 2.44, 2.32, 2.23, 1.19, 1.03], "H217–H218": [0.73, 0.73, 0.73, 0.73, 0.73, 1.14, 2.04]}}, "r²SCAN": {"distance_along_it_angstrom": [0.0, 2.04, 5.67, 8.88, 12.96, 15.25, 18.03], "uncorrected_energy_eV": [0.0, 0.0, 0.03, 0.15, 0.0, 1.83, 1.34], "lengths_angstrom": {"B112–N140": [1.44, 1.44, 1.45, 1.46, 1.45, 1.6, 1.61], "B112–H217": [2.65, 2.49, 2.26, 2.16, 2.59, 1.3, 1.2], "N140–H218": [3.1, 3.21, 2.4, 2.12, 2.22, 1.19, 1.03], "H217–H218": [0.73, 0.73, 0.73, 0.74, 0.73, 1.17, 2.07]}}}, "hydrogen's_vibrations_in_r²SCAN": {"moving_atoms_with_all_others_held": ["H217", "H218"], "harmonic_modes_per_cm": {"start": [154, 473, 482, 660, 1008, 4471], "top": ["919i", 920, 1223, 1242, 1895, 2200], "end": [1016, 1053, 1086, 1135, 2512, 3181], "H₂ in the gas": [4437]}, "zero_point_energy_to_add_eV": {"barrier": {"H": 0.014, "D": 0.01}, "top_over_H₂_in_the_gas": {"H": 0.19, "D": 0.13}, "reverse_barrier": {"H": -0.155, "D": -0.11}, "reaction_energy": {"H": 0.169, "D": 0.12}}}, "rates": {"about": "Estimates as (kT/h) exp(−barrier/kT), with any zero-point term above, and with no entropy or tunnelling. They are for atoms that already lie as at that end, so the supply of a reactant isn't in them. A barrier under 0.15 eV has none, nor has a path with no top between its ends, or an end that is held or that lies over a dip. The isotope ratio is from the harmonic partition functions of the modes above. An error of 0.1 eV is a factor of 18 at 125 °C, and of 6 at 400 °C.", "forward at 125 °C": {"log10_per_second": {"HSE06": -10.2, "HISS": -10.8, "r²SCAN": -10.4, "RPBE": -9.8}, "spread_in_decades": 1.0, "rate_over_that_with_D_for_every_moving_H": 1.6}, "forward at 400 °C": {"log10_per_second": {"HSE06": -0.5, "HISS": -0.9, "r²SCAN": -0.7, "RPBE": -0.3}, "spread_in_decades": 0.6, "rate_over_that_with_D_for_every_moving_H": 1.8}, "reverse at 125 °C": {"log10_per_second": {"HSE06": 8.4, "HISS": 7.8, "r²SCAN": 8.7, "RPBE": 8.4}, "spread_in_decades": 0.9, "rate_over_that_with_D_for_every_moving_H": 3.9}, "reverse at 400 °C": {"log10_per_second": {"HSE06": 10.5, "HISS": 10.1, "r²SCAN": 10.6, "RPBE": 10.5}, "spread_in_decades": 0.5, "rate_over_that_with_D_for_every_moving_H": 2.4}}, "electrons_in_HSE06": {"gap of monolayer WSe₂, eV": 1.75, "start": {"iao_charges": {"H217": 0.01, "H218": 0.01, "B112": 0.43, "N140": -0.46}}, "top": {"iao_charges": {"H217": -0.05, "H218": 0.35, "B112": 0.26, "N140": -0.49}}, "end": {"iao_charges": {"H217": -0.07, "H218": 0.35, "B112": 0.18, "N140": -0.44}}}, "ends_in_HSE06": {"start": [{"atom": "H217", "bonds_angstrom": {"H218": 0.734}}, {"atom": "H218", "bonds_angstrom": {"H217": 0.734}}, {"atom": "B112", "bonds_angstrom": {"N140": 1.442, "N107": 1.445, "N113": 1.447}, "bond_angles_degrees": [119.8, 119.8, 120.3]}, {"atom": "N140", "bonds_angstrom": {"B145": 1.442, "B139": 1.442, "B112": 1.442}, "bond_angles_degrees": [119.7, 120.1, 120.2]}], "end": [{"atom": "H217", "bonds_angstrom": {"B112": 1.199}}, {"atom": "H218", "bonds_angstrom": {"N140": 1.028}}, {"atom": "B112", "bonds_angstrom": {"H217": 1.199, "N107": 1.51, "N113": 1.51, "N140": 1.611}, "bond_angles_degrees": [103.4, 106.7, 106.8, 112.4, 112.4, 114.2]}, {"atom": "N140", "bonds_angstrom": {"H218": 1.028, "B145": 1.508, "B139": 1.508, "B112": 1.611}, "bond_angles_degrees": [97.8, 97.8, 98.4, 117.5, 118.4, 118.4]}]}, "near_atoms_in_HSE06_angstrom": {"start": {"H218": [-1.85, -0.44, 0.59], "H217": [-2.54, -0.7, 0.55], "N140": [0.63, -0.01, -1.28], "B112": [-0.79, -0.28, -1.41], "B139": [1.57, -1.1, -1.2], "B145": [1.1, 1.35, -1.2], "B141": [0.6, -0.01, 2.41], "N113": [-1.73, 0.81, -1.42], "N107": [-1.25, -1.65, -1.45], "N146": [0.15, 2.43, -1.18], "N134": [1.1, -2.46, -1.18], "N117": [-0.8, -0.28, 2.56], "N150": [1.07, 1.35, 2.33], "N144": [1.55, -1.1, 2.33], "B118": [-1.26, 2.16, -1.25], "B106": [-0.31, -2.73, -1.29], "N167": [2.98, -0.83, -1.14], "N173": [2.51, 1.62, -1.14], "B114": [-1.75, 0.81, 2.53], "B108": [-1.28, -1.64, 2.53], "B88": [-3.15, 0.53, -1.39], "B82": [-2.67, -1.92, -1.39], "N83": [-3.62, -0.83, -1.41], "N93": [-3.17, 0.54, 2.56], "N87": [-2.7, -1.92, 2.57], "B84": [-3.64, -0.83, 2.54]}, "top, those over 0.1 Å from the start": {"H218": [0.0, 0.0, 0.0], "H217": [-1.05, -0.2, 0.41], "N140": [0.45, 0.08, -1.1], "B112": [-1.1, -0.22, -0.89], "B139": [1.38, -1.04, -1.18], "B145": [0.9, 1.46, -1.2], "B141": [0.32, 0.05, 2.49], "N113": [-1.98, 0.9, -1.26], "N107": [-1.5, -1.59, -1.25], "N146": [-0.07, 2.52, -1.18], "N134": [0.87, -2.38, -1.15], "N117": [-1.09, -0.22, 2.62], "N150": [0.79, 1.41, 2.38], "N144": [1.26, -1.04, 2.38], "B118": [-1.5, 2.24, -1.22], "B106": [-0.56, -2.66, -1.2], "N167": [2.77, -0.75, -1.19], "N173": [2.3, 1.71, -1.22], "B114": [-2.03, 0.87, 2.47], "B108": [-1.56, -1.58, 2.47], "B88": [-3.38, 0.62, -1.21], "B82": [-2.9, -1.85, -1.21], "N83": [-3.84, -0.75, -1.16], "N93": [-3.44, 0.59, 2.38], "N87": [-2.97, -1.85, 2.38], "B84": [-3.92, -0.77, 2.35]}, "end, those over 0.1 Å from the start": {"H218": [0.43, 0.09, 0.24], "H217": [-1.57, -0.3, 0.45], "N140": [0.25, 0.05, -0.77], "B112": [-1.33, -0.25, -0.72], "B139": [1.19, -1.08, -1.1], "B145": [0.7, 1.45, -1.1], "B141": [0.32, 0.07, 2.52], "N113": [-2.15, 0.88, -1.29], "N107": [-1.67, -1.61, -1.29], "N146": [-0.25, 2.49, -1.18], "N134": [0.69, -2.4, -1.17], "N117": [-1.08, -0.2, 2.64], "N150": [0.79, 1.43, 2.39], "N144": [1.26, -1.02, 2.39], "B118": [-1.69, 2.21, -1.24], "B106": [-0.75, -2.67, -1.24], "N167": [2.58, -0.78, -1.16], "N173": [2.11, 1.68, -1.16], "B114": [-2.03, 0.88, 2.47], "B108": [-1.56, -1.56, 2.47], "B88": [-3.55, 0.6, -1.26], "B82": [-3.07, -1.87, -1.26], "N83": [-4.02, -0.77, -1.21], "N93": [-3.44, 0.61, 2.38], "N87": [-2.97, -1.84, 2.38], "B84": [-3.91, -0.75, 2.35]}}, "run_times": ["r²SCAN relaxation in our DFT code (216 atoms): 44 s on 16 vCPUs (AMD EPYC).", "r²SCAN single point with a search for lower states in our DFT code, 4 runs (216 to 218 atoms): 251 to 450 s each on 16 vCPUs (AMD EPYC, Intel Xeon).", "sketches of the reaction's routes from a model of springs: 3 s on 2 vCPUs (Intel Xeon).", "searches for saddles and their ends with a learned potential, and not DFT (218 atoms): 13 s on one shared H100.", "r²SCAN single point in our DFT code, 2 runs (218 atoms): 46 to 71 s each on 16 vCPUs (Intel Xeon).", "r²SCAN relaxation of a reaction's end in our DFT code, 4 runs (218 atoms): 56 to 183 s each on 16 vCPUs (AMD EPYC).", "search of the reaction's routes with the learned potential PET-MAD (218 atoms): 1,330 s on 16 vCPUs (Intel Xeon).", "r²SCAN elastic band in our DFT code (218 atoms): 1,028 s on 16 vCPUs (AMD EPYC).", "HSE06 relaxation in our DFT code (216 atoms): 590 s on 16 vCPUs (AMD EPYC).", "HSE06 single point with a search for lower states in our DFT code (216 atoms): 38 s on one H200.", "HSE06 relaxation of a reaction's end in our DFT code, 2 runs (218 atoms): 570 to 753 s each on 16 vCPUs (AMD EPYC, Intel Xeon).", "HSE06 elastic band in our DFT code (218 atoms): 136 s on one H100.", "HSE06 single point with a search for lower states in our DFT code, 3 runs (218 atoms): 37 to 38 s each on one H100.", "HISS single point with a search for lower states in our DFT code, 3 runs (218 atoms): 57 s each on one H100.", "HISS single point with a search for lower states in our DFT code (216 atoms): 53 s on one H200.", "RPBE single point with a search for lower states in our DFT code, 4 runs (216 to 218 atoms): 67 to 116 s each on 16 vCPUs (AMD EPYC, Intel Xeon).", "r²SCAN displacements of hydrogen in our DFT code, 3 runs (218 atoms): 220 to 311 s each on 16 vCPUs (AMD EPYC)."]}